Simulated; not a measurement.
{"fragment": "SiICH3", "formula": "SiCH3I", "face": "tetragonal MoSi₂(112)", "about": "Part of a network of reactions for the thermal atomic layer deposition of MoSi2 on itself. The slab was cut from the crystal at rev-vdW-DF2's lattice (a = 3.215, c = 7.867 Å), and is 8.3 Å thick, with its lowest 57% of atoms held and Si outermost. In rev-vdW-DF2 it had the lowest surface energy of 19 endings of 9 low-index faces that aren't polar, each in its smallest cell, at chemical potentials midway between those of the film's equilibria with its two neighbouring solids. In rev-vdW-DF2's tests of this slab with Cl, CO and an adatom, a finer k-mesh than the energies' moved an energy of adsorption by up to 0.02 eV (1.8%), a wider cell (where the site was the same) by 0.03 eV (2.3%), and more held layers by 0.09 eV (7.4%), where the percentages are of those energies' mean size. Its outer atoms shift off their symmetric places, in patterns that lie within 0.02 eV a cell of one another. The film is taken to be this form of the crystal, though it may grow in another, or be amorphous.", "method": "Plane-wave PAW DFT. rev-vdW-DF2 made the structures and vibrations, from starts that learned potentials proposed, and r²SCAN+rVV10, optB88-vdW and RPBE are single points on those structures. optB88-vdW is close kin to rev-vdW-DF2, so their agreement shows little, and RPBE has no dispersion, so it binds large fragments too weakly. A star marks what is adsorbed. Each fragment is alone in its cell on a clean face, where a film that grows is crowded and rough. Energies are electronic, with no zero-point energy unless they say so. The slab is Mo24Si60, with its lowest 48 atoms held, in a cell of 1.24 nm² by 25 Å, with a dipole correction. Its k-mesh is 2×2 shifted for structures and 3×3 for energies, which are extrapolated from a Gaussian smearing of 0.2 eV. Each energy had a search for lower electronic states. rev-vdW-DF2's also tested for a magnet, and the other methods have spin only where it found one. Free molecules and solids were relaxed in rev-vdW-DF2 too, in cells and meshes of their own, and each method has one cutoff for them and the slab. Atoms count as bonded within 1.22 times the sum of their covalent radii plus 0.1 Å, and hollows of different stacking aren't told apart. Wavenumbers are with the slab held still, so by the reduced mass the stretch of a bond to one of its atoms is too low, by up to about half where that atom is much the lighter.", "search": "The learned potential PET-MAD relaxed 112 starts, which were made by docking it at random sites. It then tried 64 changes to the lowest. Another learned potential relaxed 144 more starts. DFT relaxed 5 of the proposed structures.", "known_errors": ["Against 9 binding energies of H, O and small molecules on Ru, Rh and Ir, derived from measurements, the mean absolute error was 0.33 eV (29% of the mean size) in rev-vdW-DF2, 0.49 (43%) in r²SCAN+rVV10, 0.33 (29%) in optB88-vdW and 0.29 (25%) in RPBE. In rev-vdW-DF2, all of them were too strong. RPBE's error is mostly that of NH₃ and two alkanes, which it binds too weakly or not at all. In rev-vdW-DF2, 7 differences between them of over 0.2 eV (0.61 on average) were 25% off, and 100% had the right sign. So rev-vdW-DF2 missed our pass mark (0.2 eV and 25%, with differences under 50% off and 85% right in sign). Trends between faces are barely tested. No measured case had a halogen, a precursor or a large ligand, or was on Mo or a compound.", "A random 75 early fragments were searched again, about three times as hard and from another seed. In rev-vdW-DF2 that found a state over 0.1 eV lower (3% of a mean formation energy) in 6 of them, by at most 0.8 eV. The larger ones among them had had about 50 to 65 starts on PET-MAD, where later ones have 112."], "first_starts_that_became_something_else_on_PET-MAD": {"SiCH3* + I*": 20}, "formation_energy_eV": {"reaction": "CH4(g) + SiH4(g) + HI(g) → SiICH3* + 3 H2(g)", "rev-vdW-DF2": -1.45, "r²SCAN+rVV10": -1.5, "optB88-vdW": -1.43, "RPBE": -0.52, "range": "0.98 eV, 80% of their mean size (0.07 eV without RPBE)", "signs": "agree"}, "in_rev-vdW-DF2": {"bonded": "Si to 1 Mo and 1 Si", "bonds_to_the_slab_Å": {"Si5–Si(s)": [2.28], "Si5–Mo(s)": [2.57]}, "own_bonds_Å": {"C1–H2": 1.1, "C1–H3": 1.1, "C1–H4": 1.1, "C1–Si5": 1.88, "Si5–I6": 2.53}, "bader_charge_e": 0.05, "bader_charges_e": {"C1": -0.72, "H2": 0.03, "H3": 0.03, "H4": 0.02, "Si5": 1.18, "I6": -0.49}, "work_function_eV": {"clean": 4.58, "with_it": 4.62}, "d_band_centre_of_the_bonded_atoms_when_clean_eV": -0.28, "largest_move_of_a_slab_atom_Å": 0.24, "wavenumbers_cm-1": "24 36 69 109 160 193 206 248 353 679 756 771 1220 1386 1395 2928 3003 3025", "poses_and_their_eV_above_it_on_the_structures_mesh": [["Si to 1 Mo and 1 Si", 0.0], ["Si to 1 Mo and 1 Si", 0.06], ["Si to 2 Si", 0.09], ["Si to 1 Mo and 1 Si", 0.1], ["Si to 1 Mo and 2 Si; I to 1 Si", 0.39]], "structure_Å": "C1 0.00 0.00 2.56; H2 0.60 0.87 2.88; H3 -0.30 -0.57 3.46; H4 -0.90 0.36 2.05; Si5 1.01 -1.08 1.40; I6 2.85 -2.05 2.85; Mo(s) 1.47 -0.76 -1.11; Si(s) -0.03 -2.68 0.15"}, "run_times": ["a search for a fragment's poses with the learned potential PET-MAD (90 atoms): 548 s on 16 vCPUs (AMD EPYC).", "relaxations with a learned potential, and not DFT (90 atoms): 21 s on one shared H100.", "rev-vdW-DF2 relaxation of a slab, 6 runs (84 to 90 atoms): 23 to 159 s each on 16 vCPUs (AMD EPYC, Intel Xeon).", "rev-vdW-DF2 single point on a slab, with a search for lower electronic states, 3 runs (84 to 90 atoms): 16 to 186 s each on 16 vCPUs (AMD EPYC).", "r²SCAN+rVV10 single point on a slab, with a search for lower electronic states, 2 runs (84 to 90 atoms): 92 to 139 s each on 16 vCPUs (AMD EPYC).", "optB88-vdW single point on a slab, with a search for lower electronic states, 2 runs (84 to 90 atoms): 29 to 43 s each on 16 vCPUs (AMD EPYC).", "RPBE single point on a slab, with a search for lower electronic states, 2 runs (84 to 90 atoms): 41 to 111 s each on 16 vCPUs (AMD EPYC, Intel Xeon).", "rev-vdW-DF2 force constants of an adsorbate by finite differences in the DFT code (90 atoms): 415 s on 16 vCPUs (AMD EPYC)."]}